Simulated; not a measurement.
{"formula": "BaO", "space_group": "Fm-3m", "property": "point defect", "of": {"defect": "Ba vacancy"}, "method": {"name": "HSE06 supercell at one k-point, with the atoms held where r²SCAN left them after a search in PBEsol, and corrected for its size", "program": "VASP 6.6.1, with our DFT code for the band gap and the permittivities, and pydefect 0.10.1 for the correction", "known_error": "This sort of defect wasn't checked systematically, but donors' levels deeper than 0.1 eV were 0.3 eV from measured ones on average, and anion vacancies' 0.5 eV; it binds localised holes less deeply than our study in r²SCAN, by up to 2 eV in the widest gaps."}, "notes": ["At a charge of 0 or above, the vacancy's holes can bond the anions around it in many ways. So further starting structures brought those anions together, or moved one towards the empty site. The most promising new structures, if any, were also relaxed in r²SCAN, and count where it finds them clearly lower. A still lower one isn't ruled out.", "Only the nearest neighbours are listed, so longer bonds may be left out.", "The remaining notes are on the crystal's structure and ground state.", "The gap in r²SCAN is typically 20 to 30% too narrow, by our tests."], "caution": "Some of these results are doubtful; see the notes after them.", "values": {"host_band_gap_eV": 3.32, "stable_charges": null, "transition_levels": [{"charges": "0/-2", "above_valence_band_eV": null, "below_conduction_band_eV": null}]}, "structure": {"cell": {"a": 5.544}, "sites": [["Ba", "4a", 0, 0, 0], ["O", "4b", 0.5, 0.5, 0.5]], "relaxed_in": "r²SCAN", "starting_structure": "a measured one from the Crystallography Open Database"}, "ground_state": {"method": "r²SCAN", "program": "our DFT code", "energy_above_hull_meV_per_atom": 0, "magnetic_order": "none"}, "notes_on_the_results": {"notes": ["Charges from +2 to −2 were calculated, in a supercell of 54 atoms whose images lie 11.8 Å apart. There, at one mean-value k-point, away from Γ, VASP relaxed 15 defect structures with PBEsol, and then, with r²SCAN, the best at each charge that the defect held. A relaxation stops, often at its first step in the second functional, once it is predicted to gain under 4 meV more in the first or 8 meV in the second, and that gain is counted. One that runs out of steps may have up to 50 meV left. The size correction (after Kumagai and Oba) uses a static permittivity of 59.", "VASP then ran HSE06 on three of the defect's structures and on the perfect cell, with the atoms held. Those are the states that were stable in r²SCAN or might become so, and the hybrid hasn't tested any other charge. The valence-band top is the perfect cell's highest level, moved by r²SCAN's step from its k-point to the true top, and the gap of 3.3 eV is HSE06's by our DFT code.", "As the Fermi level rises through the gap, the defect's charge seems to go from 0 to −2. (0/−2) isn't settled: at a charge of −1, the study in r²SCAN, with self-interaction taken out, traps its hole, and the hybrid binds it less than that study does, and by under 0.6 eV if at all, on a structure from that study. Whatever that state's energy, the charges 0 and −2 cross 0.55 eV above the valence-band top and 2.77 eV below the conduction-band bottom. The charge of 0 may not be stable at all, since the state at a charge of −1 may lie lower. No positive state was found to be stable in the gap.", "Counting from the valence-band top, the study from r²SCAN's energies, in the same gap, has (0/−1) unsettled at 0.28 eV; (−1/−2) at 0.76 eV. That study's energy at a charge of −1 isn't plain r²SCAN's, whose self-interaction tends to spread a carrier. The trapped hole's energy is taken from its orbital, as calculated in the same structure without that carrier.", "At a charge of −2, its 6 nearest O (at first 2.77 Å away) move about 0.25 Å outwards. At a charge of 0, one O atom nearby moves 3.1 Å, into the empty site, and then has 1 O at 1.49 Å.", "At a charge of 0, HSE06 leaves a force of 0.8 eV/Å, net of any in the perfect cell, on an atom, so that state might gain up to some tenths of an eV by relaxing. With self-interaction taken out, the study in r²SCAN traps a hole 0.76 eV from the valence-band top, at a charge of −1. Methods can differ by half an eV or more on such a carrier, even on one structure.", "These further numbers aren't settled. A state at a charge of −1 isn't counted, since a carrier is bound less than in r²SCAN with its self-interaction taken out. If it is counted, then by HSE06's own states, at 0, −1 and −2, the metastable (−1/−2) lies 0.44 eV above the valence-band top. The energy of so spread a hole depends on the cell. At its one k-point, the perfect crystal's highest filled level lies 0.08 eV below the valence-band top, and the hole gains up to 0.11 eV by exchange with itself.", "HSE06 often makes so wide a gap too narrow, by a few tenths of an eV or, in the widest, by over 2 eV, so levels may lie further from one edge or both than is given, and one just inside the true gap may be missed."]}, "run_times": {"this_property": ["Our DFT code, r²SCAN single point (2 atoms, 6×6×6 k-mesh): 3 s on 4 vCPUs (Intel Xeon).", "Our DFT code, HSE06 single point (2 atoms, 6×6×6 k-mesh): 3 s on 16 vCPUs (AMD EPYC).", "Our DFT code, r²SCAN single point with band energies (2 atoms, 432 k-points, bands at 4 k-points): 3 s on 4 vCPUs (Intel Xeon).", "Our DFT code, r²SCAN DFPT Γ-point phonons, permittivity and Born charges with their ground state (2 atoms, 7×7×7 k-mesh, further k-points of its own for the field's response): 7 s on 4 vCPUs (Intel Xeon).", "pydefect, finite-size charge corrections, 17 runs: 1 to 4 s each on 4 vCPUs, summing to 40 s.", "Its runs, timed or not, include those on the perfect crystal, and the semilocal search for the defect's structures."]}}